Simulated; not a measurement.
{"formula": "Ag5In2O6", "space_group": "P-31m", "property": "electric field gradients and quadrupole couplings", "method": {"name": "r²SCAN", "program": "dft", "known_error": "In our tests on 74 crystals, 83 quadrupole couplings of various elements lay typically 10% from the measured ones, and within 25% four times in five, though small ones can be far off."}, "notes": ["The gradients are for atoms at rest. Vzz is the tensor's principal value of largest size. A coupling is the size of eQVzz/h, for the isotope's tabulated quadrupole moment Q (Stone, IAEA, INDC(NDS)-0833, 2021). A site's number counts its element's sites in the structure's order.", "Spin–orbit coupling is left out, which can move the gradients at and beside In. In our tests it moved some heavy elements' by next to nothing, and Bi's in Bi₂Se₃ by over half."], "caution": "Some of these results are doubtful; see the notes after them.", "values": {"sites": {"Ag1": {"Vzz_1e21_V_per_m2": 16.0, "asymmetry": 0.0}, "Ag2": {"Vzz_1e21_V_per_m2": -15.9, "asymmetry": 0.12}, "In": {"Vzz_1e21_V_per_m2": 1.43, "asymmetry": 0.0, "Vzz_axis": "along c", "isotope": "115In", "quadrupole_coupling_size_MHz": 26.7, "highest_NQR_line_MHz": 4.45}, "O": {"Vzz_1e21_V_per_m2": 5.75, "asymmetry": 0.02, "isotope": "17O", "quadrupole_coupling_size_MHz": 3.56, "highest_NQR_line_MHz": 1.07}}}, "structure": {"cell": {"a": 5.821, "c": 6.263}, "sites": [["Ag", "2e", 0, 0, 0.2337], ["Ag", "3f", 0.5, 0, 0], ["In", "2d", "1/3", "2/3", 0.5], ["O", "6k", 0.3816, 0, 0.3095]], "relaxed_in": "r²SCAN", "starting_structure": "a calculated one from the Open Quantum Materials Database"}, "ground_state": {"method": "r²SCAN", "program": "dft", "energy_above_hull_meV_per_atom": 26, "magnetic_order": "none"}, "notes_on_the_results": {"notes": ["By Löwdin's projections, In's p orbital along the axis of Vzz holds 0.44 electrons, and the two across it 0.40 each on average. These counts move charge from anions to cations, so they compare only between sites with like neighbours, and to about 0.03 electron. In our tests an imbalance of under 0.2 electron followed the gradient poorly.", "At Ag1, Ag2 and O, a coarser mesh of k-points may change the gradient by up to a quarter, or by 0.04 × 10²¹ V/m² where it is small.", "The remaining notes are on the crystal's structure and ground state.", "By the formula's charges, there are holes on its Ag or its anions, which r²SCAN may spread too far. So the real crystal may have moments or a gap, as most other salts with such holes do in our calculations."]}, "run_times": {"this_property": ["r²SCAN single point with electric field gradients, 2 runs (13 atoms): 8 s (648 k-points) and 13 s (1,210 k-points) on 16 vCPUs (AMD EPYC).", "r²SCAN single point (13 atoms, 648 k-points): 12 s on 16 vCPUs (AMD EPYC).", "Together these used 8.8 vCPU-minutes."]}}